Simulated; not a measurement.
{"formula": "Y8Sn5Sb", "space_group": "I-4", "property": "plasma frequency and Fermi velocity", "method": {"name": "r²SCAN", "program": "The DFT code and BoltzTraP2 26.3.1", "known_error": "In our tests on 28 metals, its plasma frequencies missed the measured ones by 13% in the median and were mostly too high, most of all in the magnets Fe and FeSn, at 1.7 and 2.6 times the measured."}, "notes": ["BoltzTraP2 interpolated the bands from 192 irreducible k-points. The sums over the Fermi surface are at 300 K, without spin–orbit coupling. The plasma frequency is Drude's, unscreened. All electrons are taken to have one mean free path λ, which isn't calculated. Correlations that make electrons heavier are left out.", "These are the figures of the magnetic order that is given, and can change much with that order."], "caution": "The crystal's structure or ground state is in some doubt; see the notes after the results.", "structure": {"cell": {"a": 9.282, "c": 9.286}, "sites": [["Y", "8g", 0.0705, 0.1787, 0.3045], ["Y", "8g", 0.0713, 0.3197, 0.9439], ["Sn", "2a", 0, 0, 0], ["Sn", "8g", 0.1256, 0.2501, 0.6241], ["Sb", "2c", 0, 0.5, 0.25]], "relaxed_in": "r²SCAN", "starting_structure": "a calculated one from the Alexandria database"}, "values": {"plasma_frequency_eV": 1.34, "rms_fermi_velocity_1e5_m_per_s": 1.72, "resistivity_times_mean_free_path_1e-16_ohm_m2": 50.8, "lowest_plasma_frequency_eV": 1.32, "highest_plasma_frequency_eV": 1.37, "resistivity_times_mean_free_path_along_best_axis_1e-16_ohm_m2": 48.4, "resistivity_times_mean_free_path_along_worst_axis_1e-16_ohm_m2": 52.0, "spin_polarisation_of_current_percent": 80}, "ground_state": {"method": "r²SCAN", "program": "dft", "energy_above_hull_meV_per_atom": 21, "magnetic_order": "ferromagnetic", "kind_of_order_is_decided_in_this_method": false}, "notes_on_the_results": {"notes": ["The plasma frequency is 1.32 eV in the ab plane and 1.37 along c, with a root mean square of 1.34.", "The resistivity times λ is 52.0 × 10⁻¹⁶ Ω m² in the ab plane and 48.4 along c, with a harmonic mean of 50.8.", "The mean plasma frequency is 1.27 eV for the majority spin and 0.42 eV for the minority spin, which add in squares. In these sums the two spins have 0.57 and 0.09 states per eV and atom, with root-mean-square velocities of 1.76 and 1.47 × 10⁵ m/s. With one relaxation time, the current's spin polarisation is 80%, in favour of the majority spin.", "The remaining notes are on the crystal's structure and ground state.", "The magnetic order is undecided, since no order with opposed spins was tried. DFT often gives a metal weak moments that the real one lacks, so this one's may not be real."]}, "run_times": {"this_property": ["r²SCAN single point with band energies, 5 runs (14 atoms, 6×6×6 k-mesh, spin-polarised): from 38 s (bands at 32 k-points) to 1.9 min (bands at 320 k-points) on 16 vCPUs (AMD EPYC), summing to 6.3 min.", "BoltzTraP2, band interpolation and Boltzmann transport, 3 runs (14 atoms, 18 bands): from 3 s (75 irreducible k-points) to 4 s (192 irreducible k-points) on 4 vCPUs (AMD EPYC), summing to 11 s.", "Together these used 1.7 vCPU-hours."]}}